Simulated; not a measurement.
{"film": "amorphous In–Ga–Zn oxide (In:Ga:Zn = 2:2:1)", "defect": "one added F", "method": "Plane-wave PAW DFT in our DFT code, at the one k-point (¼, ¼, ¼) and at the film's own fixed lattice. r²SCAN found the structures, with the middle of a smooth cutoff at 330 eV in the searches and then at 540 eV. HSE06, DD-PBE0 and HISS are single points at those structures, at 510 eV. DD-PBE0 has 1/ε∞ = 0.278 of exact exchange, by the film's calculated ε∞, and HISS is a double range-separated hybrid. An even number of electrons was relaxed without spin, and then tested for a lower magnetic state in r²SCAN, but not in the hybrids. \"HSE06, relaxed\" is no single point, but has each structure converged again in HSE06. At each charge DFT relaxed starting structures about the site. Where a first round of those gave a form of the wanted sort, with an even number of electrons, a learned potential proposed more. The lowest form of that sort was taken, which needn't be the lowest in the cell. Where hops were searched, it then settled, step by step, into any lower minimum that it reaches with its charge kept, either over less than 0.2 eV or, if that minimum is no hop away, by a way no higher than its lowest hop. The film wasn't annealed about it. Only the ion F⁻ was searched, between the film's atoms or in the place of an O that it pushes out. The first starts lay within about 3.5 Å of the chosen O, and were followed wherever they relaxed to. A formation energy has the Fermi level at the same method's conduction edge, counts F from ½F₂ at rest, and has Kumagai and Oba's correction for a charge's images. A site that has no such form, as one that traps nothing, has no value. Two sites that lead to one form count once. Each quantity is over the sites that have it in all the methods shown, if there are at least four, and a method that lacks over a fifth of its sites isn't shown. Any groups are by the metals about the defect's anion, or for a level or a filling about the O that was taken out.", "film's_making": "The film is modelled by 8 cubic, periodic and stoichiometric cells of 168 atoms, with no surface and no hydrogen of their own. A learned potential cooled each from a melt, at 10 K/ps from 1,900 to 700 K, at no pressure. r²SCAN relaxed the cells to zero pressure, though a cube keeps a shear stress of about 1 GPa, and aged them: it put a vacancy (neutral, and +2) or a proton at each O, or a hydride beside each metal atom, relaxed, undid that and relaxed again, and kept any form that was over 0.04 eV lower with no O–O or metal–metal bond. A wider search can still find lower ones. A sputtered or ALD film isn't made so, and its structure may differ.", "known_errors": {"levels": "At 30 sites of ten such defects in three compositions, r²SCAN's search was repeated with up to twice the starts and other random shakes. Of their 55 forms, 51 kept their energy within 0.05 eV. The other four differed by 0.3 to 0.5 eV (20 to 35% of r²SCAN's mean gap), two each way, so a search can miss a lower form. In cells four times as large, relaxed again in r²SCAN at the lower cutoff and with no new search, 55 formation energies moved by 0.13 eV, and 39 levels by 0.12 (root mean squares; both about 9% of that gap). Those of charged added O, of two holes and of two trapped electrons moved by up to 0.5. At the same structures, 16 r²SCAN levels differed in VASP by 0.04 eV, and 47 formation energies by 0.08 (root mean squares; 3 and 6% of that gap)."}, "lab_check": {"levels": "No energy or level of this defect in an amorphous film was compared with a measurement, so those and their trends with composition are unchecked. In crystals, the enthalpies of making ZnF₂ and GaF₃ from their metals' oxides and F₂, with O₂ given off, were compared with measured ones, at 298 K and with r²SCAN's harmonic modes. HSE06's were 2.5% off (0.05 eV for each F; a root mean square), within our bar of 0.2 eV, r²SCAN's and DD-PBE0's 3%, and HISS's 6%. HSE06's gap of amorphous InGaZnO₄ is 21% under measured ones, and DD-PBE0's and HISS's are 8 to 9% over."}, "density_g/cm³": 5.88, "sites": "16 in 8 cells, each an O that was chosen at random, apart from its cell's others", "of_which_had_their_hops_searched,_and_so_could_settle_lower": 16, "mean_gap_eV": {"r²SCAN": 1.39, "HSE06": 2.51, "DD-PBE0": 3.48, "HISS": 3.44, "HSE06, relaxed": 2.56}, "the formation energy at charge −1, in eV": {"sites": 15, "mean": {"r²SCAN": -3.29, "HSE06": -3.24, "DD-PBE0": -3.7, "HISS": -3.9, "HSE06, relaxed": -3.28}, "standard_deviation": {"r²SCAN": 0.32, "HSE06": 0.33, "DD-PBE0": 0.34, "HISS": 0.37, "HSE06, relaxed": 0.33}, "least": {"r²SCAN": -3.92, "HSE06": -3.85, "DD-PBE0": -4.31, "HISS": -4.6, "HSE06, relaxed": -3.89}, "most": {"r²SCAN": -2.8, "HSE06": -2.76, "DD-PBE0": -3.22, "HISS": -3.39, "HSE06, relaxed": -2.8}, "HSE06's_mean_by_the_metals": {"In2": "-3.16 at 3 sites", "In2Zn": "-3.53 at 4 sites", "In3": "-3.27 at 4 sites"}}}